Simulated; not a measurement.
{"formula": "Sr2Pb2SmCu3O8", "space_group": "P4/mmm", "property": "altermagnetism and spin splitting", "method": {"name": "r²SCAN+U (U = 3 eV on Cu)", "program": "our DFT code", "known_error": "Its classing of a given order agreed with a second analysis for all 137 antiferromagnets in our tests, so it is as sure as the calculated order and structure."}, "notes": ["The class leaves out the moments of the 4f electrons that are held in the core, and so holds only while those have no order of their own.", "The values leave out spin–orbit coupling.", "The remaining notes are on the crystal's structure and ground state.", "Sm is calculated as trivalent, with its 4f electrons held in the core, so their moment and levels are left out. Its PAW file is pslibrary's, regenerated with an added f projector that was set by agreement with VASP.", "Sm's empty 4f level may really lie below the conduction band, and narrow the gap.", "VASP's runs for spin–orbit coupling didn't start from the ground state's filling of the orbitals, and with a U they may have ended in others.", "In our tests on ten oxides and oxychlorides of divalent Cu, the gap in r²SCAN with a U missed measured ones by 0.4 eV on average, and was from 1.0 too narrow to 0.4 too wide.", "The ground state's values with spin–orbit coupling are our DFT code's without it, plus the changes that VASP finds in r²SCAN+U, since our DFT code can't add it with our PAW files that hold 4f electrons in the core.", "r²SCAN+U can choose the wrong magnetic order, or give one to a crystal that really has none.", "Where Cu is beyond divalent, the gap and the moments can be false: r²SCAN with a U gave both to LaCuO₃, whose films are paramagnetic metals (Wang et al., arXiv:2504.07369, 2025)."], "values": {"is_altermagnet_without_4f_moments": false, "largest_spin_moment_within_a_sphere_without_4f_moments_μB": 0.59}, "structure": {"cell": {"a": 3.828, "c": 15.866}, "sites": [["Sr", "2g", 0, 0, 0.2211], ["Pb", "2h", 0.5, 0.5, 0.3868], ["Sm", "1a", 0, 0, 0], ["Cu", "1b", 0, 0, 0.5], ["Cu", "2h", 0.5, 0.5, 0.1079], ["O", "2g", 0, 0, 0.3828], ["O", "2h", 0.5, 0.5, 0.2516], ["O", "4i", 0, 0.5, 0.0951]], "relaxed_in": "r²SCAN+U (U = 3 eV on Cu)", "starting_structure": "a calculated one from the Materials Project"}, "ground_state": {"method": "r²SCAN+U", "program": "our DFT code", "energy_above_hull_meV_per_atom": 10, "magnetic_order_without_4f_moments": "antiferromagnetic"}, "notes_on_the_results": {"notes": ["In the calculated order, spins are opposed in all of the Cu2–Cu2 pairs at 3.43 Å and in all at 3.83 Å. An element's sites are numbered as they come in the structure. The real crystal's pattern can be another.", "It isn't an altermagnet, since a translation takes one spin's atoms to the other's, which makes the two spins' bands the same at every k-point. None of the orders that were searched is one."]}}